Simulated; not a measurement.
{"formula": "BaIn8", "space_group": "I4/mmm", "property": "Bader charges", "method": {"name": "r²SCAN, with Bader's analysis of the density", "program": "our DFT code", "known_error": "In our tests on over 100 crystals, our DFT code's and VASP's mean charges of an element differed by 0.01 e in the median, and by about 0.3 e at most, in perchlorates, where our DFT code's match a calculation with all the electrons."}, "notes": ["A Bader charge is not an oxidation state: in a salt it's usually smaller, and in an alloy it also counts how the atoms share the space.", "Our own script averages the atoms' charges, and gives any maximum of the density on a bond between two like atoms of a non-metal or metalloid to those atoms.", "Electrons between the atoms, as in an electride, count as an atom's unless the density has a maximum there."], "structure": {"cell": {"a": 10.174, "c": 4.977}, "sites": [["Ba", "2a", 0, 0, 0], ["In", "8h", 0.3154, 0.3154, 0], ["In", "8i", 0.3497, 0, 0]], "relaxed_in": "r²SCAN", "starting_structure": "a calculated one from the Alexandria database"}, "values": {"mean_charges_e": {"Ba": 1.15, "In": -0.14}, "mean_basin_volumes_Å3": {"Ba": 28.2, "In": 28.7}}, "ground_state": {"method": "r²SCAN", "program": "our DFT code", "energy_above_hull_meV_per_atom": 88, "magnetic_order": "none"}, "run_times": {"this_property": ["Our DFT code, r²SCAN single point with Bader charges (9 atoms, 360 k-points): 26 s on 4 vCPUs (Intel Xeon)."]}}